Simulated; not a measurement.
{"formula": "RbSrCrCl6", "space_group": "P-31c", "property": "electric field gradients and quadrupole couplings", "method": {"name": "r²SCAN+U+rVV10 (U = 1 eV on Cr)", "program": "dft", "known_error": "In our tests on 74 crystals, none a known magnet or with a U, 83 quadrupole couplings lay typically 10% from the measured ones, but small ones can be far off, and in four salts with nearly degenerate d orbitals Fe's Mössbauer splittings were mostly 1.6 to 3 times too large."}, "notes": ["The gradients are for atoms at rest. Vzz is the tensor's principal value of largest size. A coupling is the size of eQVzz/h, for the isotope's tabulated quadrupole moment Q (Stone, IAEA, INDC(NDS)-0833, 2021).", "The gradients are those of the magnetic state, whose order, uneven filling of the orbitals or slight distortion can give a site a gradient or an asymmetry that the structure's symmetry forbids. Where it makes a site's atoms differ, the largest is given. An NQR line leaves out the hyperfine field of that order, which would split it.", "The remaining notes are on the crystal's structure and ground state.", "In our tests on five chlorides and bromides, the gap in r²SCAN with a U was up to 1.5 eV too narrow.", "r²SCAN+U+rVV10 can choose the wrong magnetic order, or give one to a crystal that really has none."], "caution": "The crystal's structure or ground state is in some doubt; see the notes after the results.", "values": {"sites": {"Rb": {"Vzz_1e21_V_per_m2": -0.67, "asymmetry": 0.0, "isotope": "87Rb", "quadrupole_coupling_size_MHz": 2.15, "highest_NQR_line_MHz": 1.08}, "Sr": {"Vzz_1e21_V_per_m2": 4.62, "asymmetry": 0.0, "isotope": "87Sr", "quadrupole_coupling_size_MHz": 34.1, "highest_NQR_line_MHz": 5.68}, "Cr": {"Vzz_1e21_V_per_m2": -0.162, "asymmetry": 0.0, "isotope": "53Cr", "quadrupole_coupling_size_MHz": 0.589, "highest_NQR_line_MHz": 0.294}, "Cl": {"Vzz_1e21_V_per_m2": 11.5, "asymmetry": 0.29, "Vzz_axis": "towards a neighbouring Cr", "isotope": "35Cl", "quadrupole_coupling_size_MHz": 22.8, "highest_NQR_line_MHz": 11.5}}}, "structure": {"cell": {"a": 7.003, "c": 13.007}, "sites": [["Rb", "2b", 0, 0, 0], ["Sr", "2c", "1/3", "2/3", 0.25], ["Cr", "2d", "2/3", "1/3", 0.25], ["Cl", "12i", 0.0547, 0.398, 0.643]], "relaxed_in": "r²SCAN+U+rVV10 (U = 1 eV on Cr)", "starting_structure": "a calculated one from the Alexandria database"}, "ground_state": {"method": "r²SCAN+U+rVV10", "program": "dft", "energy_above_hull_meV_per_atom": 76, "magnetic_order": "ferromagnetic", "kind_of_order_is_decided_in_this_method": false}, "notes_on_the_results": {"notes": ["By Löwdin's projections, Cl's p orbital along the axis of Vzz holds 1.72 electrons, and the two across it 1.90 each on average. These counts move charge from anions to cations, so they compare only between sites with like neighbours, and to about 0.03 electron. In our tests an imbalance of under 0.2 electron followed the gradient poorly.", "The remaining notes are on the crystal's structure and ground state.", "The magnetic order is undecided, since the lowest states are too close to rank with confidence. The spins lie 7.0 Å or more apart and hardly couple, so they would be paramagnetic at all but the lowest temperatures.", "The gap depends on the order: in r²SCAN+U+rVV10 and on the same k-points, another state, with opposed spins and no net moment, has a gap that is 0.05 eV wider."]}, "run_times": {"this_property": ["r²SCAN+U+rVV10 single point with electric field gradients (18 atoms, 75 k-points, spin-polarised): 45 s on 16 vCPUs (Intel Xeon).", "r²SCAN+U+rVV10 single point (18 atoms, 75 k-points, spin-polarised): 48 s on 16 vCPUs (Intel Xeon).", "Together these used 25 vCPU-minutes."]}}